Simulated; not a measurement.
{"formula": "NH4Ga(NH3)F4", "space_group": "C2/m", "property": "refractive index and optical absorption", "method": {"name": "r²SCAN+rVV10 by independent particles, moved to HSE06's gap, without excitons, local fields, phonons or spin–orbit coupling", "program": "dft", "known_error": "In our tests on 54 crystals with direct gaps over 1.2 eV, it missed the refractive index measured below the gap by 3% on average, while Abbe numbers were about a quarter too high, and absorption near the edge was often only half the measured."}, "notes": ["Local fields would lower the index and the absorption most for light polarised perpendicular to its chains.", "The onsets rest on HSE06's gap, which is too narrow in such halides, and leave out excitons, which lower a real edge and so take back part of that error. In our tests on five, that gap lay from 1.5 eV under the measured edge of absorption to 0.3 above it.", "The remaining notes are on the crystal's structure and ground state.", "The gap in r²SCAN+rVV10 is typically 20 to 30% too narrow, by our tests."], "values": {"refractive_index_at_long_wavelengths": 1.48, "electronic_permittivity": 2.19, "refractive_index_at_589_nm": 1.49, "birefringence_at_long_wavelengths": 0.005, "birefringence_at_589_nm": 0.006, "abbe_number": 93, "onset_of_direct_absorption_at_1_per_μm_eV": 7.65, "onset_above_band_gap_eV": 0.32, "onset_of_direct_absorption_at_10_per_μm_eV": 8.75, "direct_absorption_at_589_nm_per_μm": 0, "efficiency_of_an_ideal_solar_cell_0.5_μm_thick_by_direct_absorption_percent": 0.0}, "structure": {"cell": {"a": 10.139, "b": 6.488, "c": 7.386, "beta": 115.85}, "sites": [["Ga", "2a", 0, 0, 0], ["Ga", "2c", 0, 0, 0.5], ["N", "4i", 0.2115, 0, 0.0472], ["N", "4i", 0.376, 0, 0.6507], ["H", "4i", 0.2214, 0, 0.916], ["H", "4i", 0.4045, 0, 0.5351], ["H", "4i", 0.4636, 0, 0.7898], ["H", "8j", 0.1868, 0.3731, 0.3589], ["H", "8j", 0.2353, 0.3741, 0.8701], ["F", "4g", 0, 0.2862, 0], ["F", "4i", 0.0777, 0, 0.3018], ["F", "8j", 0.1355, 0.2061, 0.6455]], "relaxed_in": "r²SCAN+rVV10", "starting_structure": "a calculated one from the Materials Project"}, "ground_state": {"method": "r²SCAN+rVV10", "program": "dft", "energy_above_hull_meV_per_atom": 4, "magnetic_order": "none"}, "notes_on_the_results": {"notes": ["Every transition is moved up by 1.31 eV, which makes the least direct gap 7.47 eV, as in HSE06. The band gap in HSE06 is 7.33 eV, and without phonons nothing is absorbed between the two.", "The transition across r²SCAN+rVV10's least direct gap, at Γ, is forbidden or nearly so: its Kane energy 2|p|²/m is under 0.01 eV. The first transition at that point whose mean Kane energy is 1 eV or more lies 0.13 eV higher.", "Some polarisation reaches 1 per μm at 7.60 eV, and at 8.45 eV all of them do, a spread of 0.85 eV. The first polarisation lies at 13° from a and the last along b, 90° apart.", "Up to 14 eV, the mean ε₂, smoothed, has a peak of 2.2 at 13.2 eV."]}, "run_times": {"this_property": ["HSE06 single point with band energies (28 atoms, 3×3×3 k-mesh, bands at 4 k-points): 17 s on 16 vCPUs (AMD EPYC).", "r²SCAN+rVV10 single point with independent-particle optics, 2 runs (28 atoms, 72 k-points): 10 s (1 k-point for the optics, 45 empty bands) and 81 s (63 empty bands) on 16 vCPUs (AMD EPYC).", "Together these used 29 vCPU-minutes."]}}